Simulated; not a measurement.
{"series": "Knocking the modifier's own atom off Mo(110), with half a layer of O in threefold hollows (2×1), along the normal (8 in the cell, or 7.2 per nm²)", "what_changes": "the modifier, and with it the site", "about": "These values are gathered from the members' own records, and the series may have further members that aren't given here. A pair of members is compared in the methods that have both. The methods disagree on it if two put it in opposite orders, each by more than any stated margin, and it's otherwise too close to tell if one is within that margin. Signs are counted likewise. A percentage is null where the mean size is within the margin. Agreement between methods doesn't show that they're right.", "quantities": [{"quantity": "the least kick that takes it off, in eV", "methods_and_checks": ["Molecular dynamics in r²SCAN in VASP, on few k-points, with each threshold found to within 3%. Where surfaces are compared, each has one site, chosen for its few bonds to the host, and beside a foreign atom if any is. It needn't be the easiest site. A group's atoms all get the same velocity, and the threshold for a recoil of just one of them could be quite different. A sample was searched again in other functionals. Three thresholds in r²SCAN were checked against electron-beam damage. A threshold's largest part is the energy to free an atom, which was checked by 24 elements' cohesive energies, without zero-point or spin–orbit terms. In r²SCAN those are a mean of 0.36 eV (6%) off, and the differences between elements 0.51 eV (25%), of which 94% have the right sign. The three thresholds meet the marks that were set beforehand, but those differences miss theirs, of 20%, so a comparison between elemental solids is rough."], "members": [{"member": "added Cl: Cl from atom 77, with 3 bonds to Mo", "note": "Its own record lists doubts.", "r²SCAN": 3.23}, {"member": "added F: F from atom 53, with 3 bonds to Mo", "r²SCAN": 5.11}]}, {"quantity": "the frozen removal energy, in eV", "methods_and_checks": ["In VASP, on few k-points. The energy to take the kicked atoms far away with every atom frozen, theirs and the slab's, as single points on the r²SCAN structure. The slab and the free atoms are each neutral, and each the lowest that a few starting spins led to. The other methods start from r²SCAN's electronic states, and only rVV10 has long-range dispersion. Nothing relaxes, so it's more than a desorption energy. It can't be measured."], "members": [{"member": "added Cl: Cl from atom 77, with 3 bonds to Mo", "note": "Its own record lists doubts.", "r²SCAN": 3.04, "r²SCAN+rVV10": 3.28, "PBEsol": 3.39, "RPBE": 2.45}, {"member": "added F: F from atom 53, with 3 bonds to Mo", "r²SCAN": 4.87, "r²SCAN+rVV10": 4.99, "PBEsol": 5.16, "RPBE": 4.32}], "agreement": {"margin": 0.1, "all methods": {"on_each_member's_sign": {"agree": 2, "disagree": 0}, "on_each_pair's_order": {"agree": 1, "disagree": 0}}, "r²SCAN+rVV10 against r²SCAN": {"on_each_member's_sign": {"agree": 2, "disagree": 0}, "on_each_pair's_order": {"agree": 1, "disagree": 0}, "mean_difference": 0.18, "mean_absolute_difference_as_percent_of_the_mean_size": 4.6, "mean_absolute_difference_in_changes_between_members_as_percent_of_their_mean_size": 6.6}, "PBEsol against r²SCAN": {"on_each_member's_sign": {"agree": 2, "disagree": 0}, "on_each_pair's_order": {"agree": 1, "disagree": 0}, "mean_difference": 0.32, "mean_absolute_difference_as_percent_of_the_mean_size": 8.1, "mean_absolute_difference_in_changes_between_members_as_percent_of_their_mean_size": 3.3}, "RPBE against r²SCAN": {"on_each_member's_sign": {"agree": 2, "disagree": 0}, "on_each_pair's_order": {"agree": 1, "disagree": 0}, "mean_difference": -0.57, "mean_absolute_difference_as_percent_of_the_mean_size": 14.4, "mean_absolute_difference_in_changes_between_members_as_percent_of_their_mean_size": 2.2}}}]}